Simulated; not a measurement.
{"formula": "Cu2RuO5", "space_group": "C2/m", "property": "magnetic ground state among collinear orders", "method": {"name": "r²SCAN+U (U = 3 eV on Cu)", "program": "dft", "known_error": "It can choose the wrong order, or give one to a crystal that really has none, and on three antiferromagnets of divalent Cu in our tests, r²SCAN with a U made the strongest coupling 1.3 to 1.9 times the measured one. Its competing phases and elements may have used one too. Put on one zero, their energies agreed within 0.13 meV per atom in nine of ten, but about one magnetic run in fifty ended in another state."}, "notes": ["The moments are spins alone, and a site's is that within a sphere whose radius is about 0.4 of its atom's shortest bond. That holds only a third to three quarters of a 4d or 5d ion's spin.", "A label such as Cu1 counts that element's sites, in the structure's order.", "Where Cu is beyond divalent, the gap and the moments can be false: r²SCAN with a U gave both to LaCuO₃, whose films are paramagnetic metals (Wang et al., arXiv:2504.07369, 2025)."], "caution": "Some of these results are doubtful; see the notes after them.", "values": {"magnetic_order": "antiferromagnetic", "kind_of_order_is_decided_in_this_method": true, "net_moment_μB_per_formula_unit": 0.0, "site_moments_μB": {"Cu1": [0.64, -0.64], "Cu2": [0.63, -0.63], "Ru": [0.7, -0.7], "O1": [0.2, -0.2], "O2": [0.17, -0.17], "O3": [0.2, -0.2], "O4": [0.06, -0.06]}, "list_of_orders": [{"order": "the ground state's order (spins opposed in all of the Cu2–Cu2 pairs at 2.84 Å, none of the Cu1–Cu2 pairs at 2.95 Å, all of the Cu2–Ru pairs at 3.29 Å, none at 3.59 Å and none of the Cu1–Ru pairs at 3.86 Å)", "energy_meV_per_magnetic_atom": -85}, {"order": "spins opposed in none of the Cu2–Cu2 pairs at 2.84 Å, none of the Cu1–Cu2 pairs at 2.95 Å, all of the Cu2–Ru pairs at 3.29 Å, none at 3.59 Å and all of the Cu1–Ru pairs at 3.86 Å", "energy_meV_per_magnetic_atom": -77}, {"order": "spins opposed in all of the Cu2–Cu2 pairs at 2.84 Å, none of the Cu1–Cu2 pairs at 2.95 Å, all of the Cu2–Ru pairs at 3.29 Å, all at 3.59 Å and none of the Cu1–Ru pairs at 3.86 Å", "energy_meV_per_magnetic_atom": -73}, {"order": "Cu opposed to Ru (spins opposed in none of the Cu2–Cu2 pairs at 2.84 Å, none of the Cu1–Cu2 pairs at 2.95 Å, all of the Cu2–Ru pairs at 3.29 Å, all at 3.59 Å and all of the Cu1–Ru pairs at 3.86 Å)", "energy_meV_per_magnetic_atom": -66}, {"order": "parallel spins", "energy_meV_per_magnetic_atom": 0}]}, "structure": {"cell": {"a": 9.565, "b": 6.36, "c": 8.159, "beta": 121.28}, "sites": [["Cu", "4e", 0.25, 0.25, 0], ["Cu", "4i", 0.0532, 0, 0.1981], ["Ru", "4i", 0.3957, 0, 0.6829], ["O", "4i", 0.1545, 0, 0.0343], ["O", "4i", 0.2606, 0, 0.4338], ["O", "4i", 0.3082, 0, 0.8239], ["O", "8j", 0.0324, 0.2792, 0.7547]], "relaxed_in": "r²SCAN+U (U = 3 eV on Cu)", "starting_structure": "a calculated one from the Open Quantum Materials Database"}, "ground_state": {"method": "r²SCAN+U", "program": "dft", "energy_above_hull_meV_per_atom": 90}, "notes_on_the_results": {"notes": ["By their coarse meshes of k-points, the list's energies can be several meV off.", "Spins are opposed in all of the Cu2–Cu2 pairs at 2.84 Å and in none of the Cu1–Cu2 pairs at 2.95 Å. The pairs that O bridges at over 140° are Cu–O–Ru at 3.59 Å (157°), all parallel.", "This is the lowest state found from 45 collinear starts. The list's distances and energies, per Cu or Ru atom, are from rougher runs with fewer k-points, on one structure close to the final one. With the two compared states relaxed and with the full k-points, this state lies 77 meV per Cu or Ru atom below parallel spins. The list leaves out further states, from −62 up. In the list, the state at 0 is a metal.", "This order's structure is far from that of the state with which it's compared, and no relaxation from it ended with parallel spins, so their difference needn't be a coupling of the spins.", "The electrons with a U may settle in several states, and this is the lowest that a search found in this cell.", "The crystal has moments on Ru, which has no U, and in our tests on such compounds the gap in r²SCAN+U was typically a third of HSE06's.", "The ground state leaves out spin–orbit coupling, which is strong on Ru, and can change or remove the moments, and with them the order and any gap."]}}